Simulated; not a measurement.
{"formula": "FeZrBr7", "space_group": "Pc", "property": "relaxed structure and formation energy", "method": {"name": "r²SCAN+U+rVV10 (U = 2.5 eV on Fe)", "program": "dft", "known_error": "On oxides and halides with a U in our tests, it missed measured formation enthalpies by 0.03 eV per atom and volumes by 2% on average. Its competing phases and elements may have used any of our builds. Put on one zero, their energies agreed within 0.13 meV per atom in nine of ten, but about one magnetic run in fifty ended in another state."}, "notes": ["The hull is built from a list of measured and predicted phases of these elements, in the same method. Most of those were relaxed by a learned potential and then loosely by DFT, which in a few left the potential's cell as it was.", "The energies of the metals with a U, and of O₂, F₂ and Cl₂, each have a shift that is fitted to measured formation enthalpies.", "A label such as Br1 counts that element's sites, in the structure's order.", "Its gap is called direct or indirect in the zone of the magnetic cell, which is twice as large as the crystal's primitive cell and folds its bands.", "In our tests on five chlorides and bromides, the gap in r²SCAN with a U was up to 1.5 eV too narrow.", "r²SCAN+U+rVV10 can choose the wrong magnetic order, or give one to a crystal that really has none."], "caution": "Some of these results are doubtful; see the notes after them.", "values": {"formation_energy_eV_per_atom": -1.109, "energy_above_hull_meV_per_atom": 63, "band_gap_eV": 1.98, "gap_is_direct": false, "least_direct_gap_eV": 2.01, "density_g_per_cm3": 3.75, "volume_Å3_per_atom": 34.73, "magnetic_order": "antiferromagnetic", "kind_of_order_is_decided_in_this_method": true, "net_moment_μB_per_formula_unit": 0.0, "dimensions_of_bonding": 1, "is_polar": true, "nearest_neighbours_Å": {"Fe–Br": 2.28, "Zr–Br": 2.48}, "neighbours": {"Fe": "4 Br at 2.28 to 2.41 Å [FeBr₄ tetrahedron, angles 98 to 119°]", "Zr": "6 Br (3 at 2.48 to 2.49 and 3 at 2.81 to 2.92 Å) [ZrBr₆ octahedron, uneven bonds, angles 77 to 101°]", "Br1, Br3 and Br7": "1 Fe at 2.38 to 2.41 Å and 1 Zr at 2.81 to 2.92 Å (Fe–Br–Zr 90 to 115°)", "Br2, Br4 and Br5": "1 Zr at 2.48 to 2.49 Å", "Br6": "1 Fe at 2.28 Å"}, "shortest_distances_of_other_pairs_Å": {"Fe–Zr": 3.73}, "lowest_mixture_of_other_formulas": [{"formula": "ZrBr4", "space_group": "P2/c", "share_of_atoms": 0.556, "formation_energy_eV_per_atom": -1.582, "structure_is_by_analogy": true}, {"formula": "FeBr3", "space_group": "R-3", "share_of_atoms": 0.444, "formation_energy_eV_per_atom": -0.658, "structure_is_from": "the Materials Project"}], "energy_above_that_mixture_meV_per_atom": 63}, "structure": {"cell": {"a": 6.732, "b": 6.294, "c": 15.191, "beta": 103.79}, "sites": [["Fe", "2a", 0, 0.1068, 0], ["Zr", "2a", 0.2978, 0.5278, 0.1478], ["Br", "2a", 0.0186, 0.2701, 0.4934], ["Br", "2a", 0.1598, 0.2336, 0.749], ["Br", "2a", 0.3281, 0.2618, 1.0027], ["Br", "2a", 0.5021, 0.2798, 0.2614], ["Br", "2a", 0.5762, 0.2483, 0.6141], ["Br", "2a", 0.7508, 0.2138, 0.8788], ["Br", "2a", 0.945, 0.2692, 0.1348]], "relaxed_in": "r²SCAN+U+rVV10 (U = 2.5 eV on Fe)", "before_relaxation": {"source": "a calculated one from the Open Quantum Materials Database", "space_group": "Pc", "cell": {"a": 7.364, "b": 6.392, "c": 15.705, "beta": 98.31}, "sites": [["Fe", "2a", 0, 0.0133, 0], ["Zr", "2a", 0.2579, 0.4187, 0.1404], ["Br", "2a", 0.0109, 0.3573, 0.5012], ["Br", "2a", 0.1235, 0.3564, 0.7456], ["Br", "2a", 0.2951, 0.1672, 0.9938], ["Br", "2a", 0.4342, 0.1666, 0.2417], ["Br", "2a", 0.516, 0.362, 0.6017], ["Br", "2a", 0.7884, 0.1191, 0.8876], ["Br", "2a", 0.9338, 0.1687, 0.1307]]}}, "notes_on_the_results": {"notes": ["DFT reaches this structure both by itself and after a learned potential has taken the relaxation's first steps. No distortion of lower symmetry was looked for, except any that an order of spins or orbitals brings, so the crystal may be unstable against one.", "The crystal's relaxation moved far from the starting structure.", "Through its 4 Br, Fe shares an edge with 1 Zr, and a corner with 1 Zr. Through its 6 Br, Zr shares an edge with 1 Fe, and a corner with 1 Fe.", "The strongest bonds, judged by their lengths, form chains, and the shortest contact between those is Br–Br at 3.75 Å.", "The formation energy is relative to Fe's fitted energy, ω-Zr (not its usual form) and solid Br₂.", "Another structure of this formula, one from OQMD in space group Pc too, is level with the crystal, and its volume is about 3% larger.", "Occupations of the d shells' natural orbitals, out of 1 for each spin, with U = 2.5 eV on Fe: Fe, majority 1.00 × 5 and minority 0.30, 0.28, 0.25, 0.14, 0.09."]}, "run_times": {"relaxation_and_ground_state": ["The learned potential PET-OMat, first guess at the structure, which DFT may not use (18 atoms): 11 s on 4 vCPUs (AMD EPYC).", "r²SCAN+U+rVV10 single point, 17 runs: from 20 s (18 atoms, 12 k-points, spin-polarised) to 84 s (36 atoms, 9 k-points, spin-polarised, light settings) on 4 vCPUs, summing to 12 min.", "r²SCAN+U+rVV10 single point, 8 runs (spin-polarised): from 7 s (18 atoms, 16 k-points, light settings) to 34 s (36 atoms, 16 k-points, light settings) on 16 vCPUs, summing to 2.3 min.", "r²SCAN+U+rVV10 single point, 2 runs (36 atoms, 16 k-points, spin-polarised, light settings): 4 s each on one H100 GPU.", "r²SCAN+U+rVV10 relaxation, 4 runs (18 atoms, spin-polarised): from 25 s (18 k-points, 2 steps) to 2.3 min (12 k-points, 10 steps) on 4 vCPUs, summing to 5.4 min.", "r²SCAN+U+rVV10 relaxation, 2 runs (spin-polarised, 2 steps): 29 s (18 atoms, 64 k-points) and 48 s (36 atoms, 32 k-points) on 16 vCPUs (AMD EPYC).", "r²SCAN+U+rVV10 single point with band energies, 3 runs (36 atoms, 32 k-points, spin-polarised): from 1.7 min (bands at 30 k-points) to 3.0 min (bands at 43 k-points) on 16 vCPUs, summing to 6.7 min.", "Together these used 3.9 vCPU-hours and 9 s of an H100."]}}